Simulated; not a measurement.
{"formula": "K4LiRh3O8", "space_group": "R-3m", "property": "refractive index and optical absorption", "method": {"name": "r²SCAN by independent particles, moved to HSE06's gap, without excitons, local fields, phonons or spin–orbit coupling", "program": "dft", "known_error": "Our tests don't cover a spectrum that fails its checks."}, "notes": ["The remaining notes are on the crystal's structure and ground state.", "r²SCAN can choose the wrong magnetic order, or give one to a crystal that really has none."], "caution": "Some of these results are doubtful; see the notes after them.", "structure": {"cell": {"a": 6.313, "c": 17.36}, "sites": [["K", "3a", 0, 0, 0], ["K", "9e", 0.5, 0, 0], ["Li", "3b", 0, 0, 0.5], ["Rh", "9d", 0.5, 0, 0.5], ["O", "6c", 0, 0, 0.2248], ["O", "18h", 0.1556, 0.8444, 0.1094]], "relaxed_in": "r²SCAN", "starting_structure": "a calculated one from the Alexandria database"}, "values": {"refractive_index_at_589_nm": null, "onset_of_direct_absorption_at_1_per_μm_eV": null}, "ground_state": {"method": "r²SCAN", "program": "dft", "energy_above_hull_meV_per_atom": 0, "magnetic_order": "antiferromagnetic"}, "notes_on_the_results": {"notes": ["The unshifted direct gap is under 0.15 eV. The dipoles grow as one over that gap, and a shift doesn't shrink them, so the absorption near the edge can be far too high. So none of the figures in these notes is given as a value.", "Optical spectrum by independent particles, in the DFT code with r²SCAN, without excitons, local fields, phonons or spin–orbit coupling. Every transition is moved up by 1.01 eV, which makes the least direct gap 1.07 eV, as in HSE06. That is also its band gap. The calculated cell, of 32 atoms, is nearly 8 copies of a smaller one, whose bands it folds together, so the least direct gap here may be an indirect gap of that smaller cell.", "The transition across r²SCAN's least direct gap is weak: its Kane energy 2|p|²/m is 0.14 eV, as a mean over polarisations (0.20 across c and 0.03 along c). No transition at that point up to 3.0 eV higher has a mean Kane energy of 1 eV. But absorption is strong just above that gap, from transitions at other k-points, so this one doesn't describe the edge, which is given no Kane energy.", "Averaged over polarisations, absorption reaches 1 per μm (10⁴ cm⁻¹) at 1.07 eV, which is at the band gap of 1.07 eV, and 10 per μm at 1.08 eV. At 589 nm (2.10 eV) it is 22 per μm.", "The polarisations' onsets lie close together: their spread, from where one reaches 1 per μm to where all do, is 0.07 eV.", "Up to 8 eV, the mean ε₂, smoothed by 0.1 eV, has peaks of 12 at 1.2 eV, 2.4 at 3.4 eV, 4.6 at 4.8 eV and 6.7 at 6.2 eV.", "With the ions held, the mean permittivity is 9.13 in the static limit, for a long-wave index of 3.02 and a birefringence of 1.591. At 589 nm the mean refractive index is 1.49 (1.43 across c and 1.97 along c), with a birefringence of 0.758. That photon's energy lies above the direct gap, so the index there is the real part of a complex one, and can change fast with the wavelength. The mean index rises by 0.5581 from 656 to 486 nm, for an Abbe number of 0.8, which doesn't count, since the crystal absorbs at or near those wavelengths.", "Sunlight (AM1.5G) offers 44.7 mA/cm² above the band gap of 1.07 eV, of which a film 500 nm thick on a mirror, with no reflection at its front, absorbs 44.4. With only the radiative loss of a perfect absorber with that gap, the film's efficiency would be 32.0%.", "The shift exceeds the gap that it corrects, so the strength of the absorption near the edge is uncertain. In a magnet one shift for all transitions is crude, and those within an ion's own shell, which colour many such crystals, are missing. Its magnetic order, with its orbitals, has less symmetry than the given structure, and so adds to any difference between polarisations. Domains, or warmth, would average that part out.", "The order of its spins splits polarisations that the given structure makes alike, so the spread of the onsets is unsure, and the birefringence may owe something to that order.", "HSE06 can hold up moments and open a false gap in a compound of a 4d or 5d metal that is really a metal, as many ruthenates and molybdates are.", "The remaining notes are on the crystal's structure and ground state.", "In its magnetic order, a distortion strains the crystal by up to 0.2% and shifts atoms by up to 0.02 Å, which is averaged out in the structure that is given.", "Without a U, the gap in r²SCAN of a compound with moments on an open d shell can be several times too narrow.", "The ground state leaves out spin–orbit coupling, which is strong on Rh, and can change or remove the moments, and with them the order and any gap."]}, "run_times": {"this_property": ["HSE06 single point with band energies (32 atoms, 18 k-points, bands at 7 k-points, spin-polarised): 75 s on 16 vCPUs (AMD EPYC).", "r²SCAN single point with independent-particle optics, 2 runs (32 atoms, 686 k-points, spin-polarised): 8.4 min (1 k-point for the optics, 67 empty bands) and 3.4 h (119 empty bands, k·p interpolation between the k-points) on 16 vCPUs (Intel Xeon).", "Together these used 58 vCPU-hours."]}}